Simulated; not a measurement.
{"formula": "YAgInSn", "space_group": "Pmmm", "property": "Bader charges", "method": {"name": "r²SCAN, with Bader's analysis of the density", "program": "our DFT code", "known_error": "In our tests on over 100 crystals, our DFT code's and VASP's mean charges of an element differed by 0.01 e in the median, and by about 0.3 e at most, in perchlorates, where our DFT code's match a calculation with all the electrons."}, "notes": ["A Bader charge is not an oxidation state: in a salt it's usually smaller, and in an alloy it also counts how the atoms share the space.", "Our own script averages the atoms' charges, and gives any maximum of the density on a bond between two like atoms of a non-metal or metalloid to those atoms.", "Electrons between the atoms, as in an electride, count as an atom's unless the density has a maximum there.", "The values leave out spin–orbit coupling.", "The remaining notes are on the crystal's structure and ground state.", "r²SCAN puts grey tin, the reference for Sn, about 0.1 eV per atom too far below white tin, the metal (against the real difference in Mehl et al., arXiv:2010.07168). So a metal's formation energy can be about 0.1 eV too high for each Sn atom, as our fit to measured intermetallics also finds, with a wide scatter. That changes its energy above the hull only where elemental Sn is a competing phase."], "structure": {"cell": {"a": 4.431, "b": 4.445, "c": 4.71}, "sites": [["Y", "1a", 0, 0, 0], ["Ag", "1d", 0.5, 0, 0.5], ["In", "1g", 0, 0.5, 0.5], ["Sn", "1f", 0.5, 0.5, 0]], "relaxed_in": "r²SCAN", "starting_structure": "a calculated one from the Alexandria database"}, "values": {"mean_charges_e": {"Y": 1.53, "Ag": -0.55, "In": -0.25, "Sn": -0.73}, "mean_basin_volumes_Å3": {"Y": 16.4, "Ag": 23.2, "In": 24.8, "Sn": 28.4}}, "ground_state": {"method": "r²SCAN", "program": "our DFT code", "energy_above_hull_meV_per_atom": 52, "magnetic_order": "none"}, "run_times": {"this_property": ["Our DFT code, r²SCAN single point with Bader charges (4 atoms, 2,304 k-points): 36 s on 4 vCPUs (AMD EPYC)."]}}